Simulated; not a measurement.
{"series": "Capture at the levels of Ni_Si in orthorhombic Si₂N₂O", "what_changes": "the charge", "about": "These values are gathered from the members' own records, and the series may have further members that aren't given here. A pair of members is compared in the methods that have both. The methods disagree on it if two put it in opposite orders, each by more than any stated margin, and it's otherwise too close to tell if one is within that margin. Signs are counted likewise. A percentage is null where the mean size is within the margin. Agreement between methods doesn't show that they're right.", "quantities": [{"quantity": "the level above the valence band, in eV", "methods_and_checks": ["DFT, in supercells of 120 to 224 sites, with the screened hybrid HSE06, r²SCAN with 1/ε∞ of exact exchange (DD-r²SCAN), the middle-range hybrid HISS and plain r²SCAN. Each has its own band edges and its own curves, along the line between the two charges' minima. A small v is a vacancy. HSE06's levels passed their lab check, missing 55 measured ones, mostly in Si, Ge and GaN, by 0.13 eV on average (10% of the gap), while HISS's and r²SCAN's failed it. HSE06's differences within a host missed by 0.14 eV, nearly their own mean size, its only three in oxides were about 0.4 eV too shallow, and no gate oxide or silicon nitride was checked."], "members": [{"member": "(+1/0)", "note": "Its own record has further notes. It's outside the gap in r²SCAN.", "HSE06": 0.42, "DD-r²SCAN": 1.32, "HISS": 0.9, "r²SCAN": -0.07}, {"member": "(0/-1)", "note": "Its own record has further notes.", "HSE06": 1.09, "DD-r²SCAN": 1.91, "HISS": 1.51, "r²SCAN": 0.82}, {"member": "(-1/-2)", "HSE06": 3.37, "DD-r²SCAN": 3.96, "HISS": 3.59, "r²SCAN": 3.06}], "agreement": {"margin": 0.03, "all methods": {"on_each_pair's_order": {"agree": 3, "disagree": 0}}, "DD-r²SCAN against HSE06": {"on_each_member's_sign": {"agree": 3, "disagree": 0}, "on_each_pair's_order": {"agree": 3, "disagree": 0}, "mean_difference": 0.77, "mean_absolute_difference_as_percent_of_the_mean_size": 47.3, "mean_absolute_difference_in_changes_between_members_as_percent_of_their_mean_size": 10.5}, "HISS against HSE06": {"on_each_member's_sign": {"agree": 3, "disagree": 0}, "on_each_pair's_order": {"agree": 3, "disagree": 0}, "mean_difference": 0.373, "mean_absolute_difference_as_percent_of_the_mean_size": 23.0, "mean_absolute_difference_in_changes_between_members_as_percent_of_their_mean_size": 8.8}, "r²SCAN against HSE06": {"on_each_pair's_order": {"agree": 3, "disagree": 0}, "mean_difference": -0.357, "mean_absolute_difference_as_percent_of_the_mean_size": 21.9, "mean_absolute_difference_in_changes_between_members_as_percent_of_their_mean_size": 7.5}}}, {"quantity": "the mean of the two charges' relaxation energies, in eV", "methods_and_checks": ["DFT, in supercells of 120 to 224 sites, with the screened hybrid HSE06, r²SCAN with 1/ε∞ of exact exchange (DD-r²SCAN), the middle-range hybrid HISS and plain r²SCAN. Each has its own band edges and its own curves, along the line between the two charges' minima. A small v is a vacancy. These missed their lab check: 20 in HSE06, mostly in GaN, were too large by 0.17 eV on average (53% of their mean), as an offset and not a factor, though changes within a host were good to 28%."], "members": [{"member": "(+1/0)", "note": "Its own record has further notes. r²SCAN's rests on an extended curve.", "HSE06": 0.73, "DD-r²SCAN": 1.01, "HISS": 0.99, "r²SCAN": 0.49}, {"member": "(0/-1)", "note": "Its own record has further notes.", "HSE06": 0.75, "DD-r²SCAN": 0.96, "HISS": 0.95, "r²SCAN": 0.56}, {"member": "(-1/-2)", "HSE06": 0.87, "DD-r²SCAN": 0.96, "HISS": 0.94, "r²SCAN": 0.79}], "agreement": {"margin": 0.03, "all methods": {"on_each_member's_sign": {"agree": 3, "disagree": 0}, "on_each_pair's_order": {"agree": 0}}, "DD-r²SCAN against HSE06": {"on_each_member's_sign": {"agree": 3, "disagree": 0}, "on_each_pair's_order": {"agree": 0}, "mean_difference": 0.193, "mean_absolute_difference_as_percent_of_the_mean_size": 24.7, "mean_absolute_difference_in_changes_between_members_as_percent_of_their_mean_size": 135.7}, "HISS against HSE06": {"on_each_member's_sign": {"agree": 3, "disagree": 0}, "on_each_pair's_order": {"agree": 0}, "mean_difference": 0.177, "mean_absolute_difference_as_percent_of_the_mean_size": 22.6, "mean_absolute_difference_in_changes_between_members_as_percent_of_their_mean_size": 135.7}, "r²SCAN against HSE06": {"on_each_member's_sign": {"agree": 3, "disagree": 0}, "on_each_pair's_order": {"disagree": 0}, "mean_difference": -0.17, "mean_absolute_difference_as_percent_of_the_mean_size": 21.7, "mean_absolute_difference_in_changes_between_members_as_percent_of_their_mean_size": 114.3}}}, {"quantity": "the classical barrier to capturing a hole, in eV, where the level is in the gap and the curves give one under 2.5", "methods_and_checks": ["DFT, in supercells of 120 to 224 sites, with the screened hybrid HSE06, r²SCAN with 1/ε∞ of exact exchange (DD-r²SCAN), the middle-range hybrid HISS and plain r²SCAN. Each has its own band edges and its own curves, along the line between the two charges' minima. A small v is a vacancy. These missed their lab check: half of 16 in HSE06 were 0.12 to 2.3 eV where the measured activation energy is under 0.09, so a high one doesn't show that the real capture is slow."], "members": [{"member": "(+1/0)", "note": "Its own record has further notes. DD-r²SCAN's rests on an extended curve.", "HSE06": 0.03, "DD-r²SCAN": 0.05, "HISS": 0.0}, {"member": "(0/-1)", "note": "Its own record has further notes. HSE06's, DD-r²SCAN's, HISS's and r²SCAN's rest on an extended curve.", "HSE06": 0.07, "r²SCAN": 0.05}, {"member": "(-1/-2)", "note": "r²SCAN's rests on an extended curve."}]}]}